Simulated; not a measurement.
{"formula": "SrCuIn3", "space_group": "I4mm", "property": "relaxed structure and formation energy", "method": {"name": "r²SCAN", "program": "dft", "known_error": "On alloys and other crystals with few anions or none in our tests, it missed measured formation enthalpies by 0.05 eV per atom and volumes by 1.5% on average. Its competing phases and elements may have used any of our builds. Put on one zero, their energies agreed within 0.13 meV per atom in nine of ten, but about one magnetic run in fifty ended in another state."}, "notes": ["A learned potential took the relaxation's first steps, and DFT finished it. No distortion of lower symmetry was looked for, except any that an order of spins or orbitals brings, so the crystal may be unstable against one.", "The hull is built from a list of measured and predicted phases of these elements, in the same method. Most of those were relaxed by a learned potential and then loosely by DFT, which in a few left the potential's cell as it was.", "In our tests the cohesive energies of 22 transition metals missed by 0.4 eV per atom on average, and a compound carries its elements' errors in proportion.", "The states at the Fermi level are averaged over about 0.1 eV.", "A label such as In1 counts that element's sites, in the structure's order.", "The formation energy is relative to fcc Sr (ferromagnetic in r²SCAN, unlike the real metal; the moments lower that metal by about 8 meV per Sr atom), fcc Cu and tetragonal In.", "Our list of phases has no other structure of this formula, so none was compared."], "structure": {"cell": {"a": 4.592, "c": 11.8}, "sites": [["Sr", "2a", 0, 0, 0], ["Cu", "2a", 0, 0, 0.3823], ["In", "2a", 0, 0, 0.6005], ["In", "4b", 0, 0.5, 0.2657]], "relaxed_in": "r²SCAN", "before_relaxation": {"source": "a calculated one from the Open Quantum Materials Database", "space_group": "I4mm", "cell": {"a": 4.631, "c": 11.976}, "sites": [["Sr", "2a", 0, 0, 0], ["Cu", "2a", 0, 0, 0.3845], ["In", "2a", 0, 0, 0.6016], ["In", "4b", 0, 0.5, 0.2668]]}}, "values": {"formation_energy_eV_per_atom": -0.391, "energy_above_hull_meV_per_atom": 12, "cohesive_energy_eV_per_atom": 2.97, "band_gap_eV": 0.0, "states_at_fermi_level_per_eV_per_atom": 0.36, "unenhanced_sommerfeld_coefficient_mJ_per_K2_per_mol_of_atoms": 0.86, "density_g_per_cm3": 6.61, "volume_Å3_per_atom": 24.89, "magnetic_order": "none", "dimensions_of_bonding": 3, "is_polar": true, "nearest_neighbours_Å": {"Cu–In": 2.57, "Sr–In": 3.46}, "neighbours": {"Sr": "12 In (4 at 3.46, 4 at 3.59 and 4 at 3.89 Å) and 4 Cu at 3.53 Å", "Cu": "5 In (1 at 2.57 and 4 at 2.68 Å) and 4 Sr at 3.53 Å", "In1": "1 Cu at 2.57 Å, 4 In at 3.01 Å and 4 Sr at 3.46 Å", "In2": "2 Cu at 2.68 Å (118° apart), 6 In (2 at 3.01 and 4 at 3.25 Å) and 4 Sr (2 at 3.59 and 2 at 3.89 Å) [distorted cuboctahedron]"}, "lowest_mixture_of_other_formulas": [{"formula": "SrIn2", "space_group": "P6_3/mmc", "share_of_atoms": 0.54, "formation_energy_eV_per_atom": -0.621, "structure_is_from": "the Materials Project"}, {"formula": "SrCu7In6", "space_group": "Cmcm", "share_of_atoms": 0.28, "formation_energy_eV_per_atom": -0.191, "structure_is_from": "the Materials Project"}, {"formula": "CuIn2", "space_group": "Fm-3m", "share_of_atoms": 0.18, "formation_energy_eV_per_atom": -0.078, "structure_is_by_analogy": true}], "energy_above_that_mixture_meV_per_atom": 12}, "notes_on_the_results": {"notes": ["The relaxed crystal is itself among the listed phases, one built by analogy with a form of SrAuIn₃.", "No moments survive from a start with parallel spins."]}, "run_times": {"relaxation_and_ground_state": ["The learned potential PET-MAD, first guess at the structure, which DFT may not use (5 atoms): 21 s on 4 vCPUs (Intel Xeon).", "r²SCAN single point, 4 runs (5 atoms): from 9 s (243 k-points, light settings) to 17 s (243 k-points, spin-polarised, light settings) on 4 vCPUs (Intel Xeon), summing to 56 s.", "r²SCAN relaxation (5 atoms, 288 k-points, 5 steps): 23 s on 4 vCPUs (Intel Xeon).", "r²SCAN relaxation (5 atoms, 864 k-points, 4 steps): 6 s on 16 vCPUs (AMD EPYC).", "r²SCAN single point with band energies (5 atoms, 400 k-points, bands at 153 k-points): 32 s on 4 vCPUs (Intel Xeon).", "Together these used 10 vCPU-minutes."]}}